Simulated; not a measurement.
{"material": "amorphous SiO₂/largely crystalline HfO₂ with an oxide layer of 50% Li and 50% Sn, at 3.6×10¹⁴ cations/cm²", "family": "thinner and thicker dipole layers between amorphous silica and largely crystalline hafnia", "design": {"dopant": "Sn", "codopant": "Li", "share": 50, "cations": 4}, "added_cations_1e14_per_cm2": {"Li": 1.81, "Sn": 1.81}, "method": "Learned potentials made this structure. NEP89 quenched the two films, and PET-MAD relaxed them, and then, with every mass set to 25 u, melted the middle of the stack at 5000 K, held it at 3200 K for 4.5 ps, cooled it to 1400 K in 9 ps and then to 100 K, and relaxed it. r²SCAN at 500 eV (PAW, Γ point, dipole correction) then relaxed it for up to 12 steps, towards 0.12 eV/Å. Atoms tagged 0 stayed where the potentials put them, and those tagged 2 moved as one body. The undoped stacks' and crystalline oxides' values were calculated beforehand in the DFT code, with the same PAW files. A threshold shift is the vacuum step of a blank, which is the same stack with a layer of HfO₂, less this stack's. The blank's layer has as many cations as this one. What HSE06 adds to the blank is taken from a blank with eight. No cell was tested for whether bonds still join the silica to the hafnia.", "check_against_measurements": "At this dose the method failed its check. With La, Al and Y, mean shifts from the blank were 0.165 V off, where predicting no shift gives 0.166, though the three came out in the measured order. From the stack with no layer, which wasn't the check's zero, they were 0.05 V off. The measured values were interpolated or scaled from other doses, and the other elements and quantities are unchecked at this one. No measured shift was compared for Li. No measured shift was compared for Sn.", "limits": "There is no silicon channel, gate metal or fixed charge, and the layer was put at the interface by hand. The potentials have no explicit long-range electrostatics. PET-MAD's energies favour large dipoles more than r²SCAN's do, so it probably exaggerates differences between layers. The slab's free faces can set its gap. The melt's height is fixed by an assumed volume for each oxide, which the added thickness mostly repeats.", "note": "This is one small glass. Its step scatters from glass to glass by 0.6 to 1.2 V, depending on the layer, so only the mean of many is a prediction. A state's shares are as the DFT code divides it among the atoms, and another division would give other shares.", "zero_of_the_shifts": "The blank only adds HfO₂ to HfO₂, which should shift nothing, yet its vacuum step lies 0.21 ± 0.05 V from that of the stack with no layer, for an unknown cause. So the zero of these shifts is unsure by about that much, and those from the blank were mostly more negative than the measured ones.", "threshold_shift_of_all_cells_V": {"mean": -0.306, "standard_error": 0.077, "cells": 124, "mean_from_the_stack_with_no_layer": -0.094}, "r2SCAN": {"vacuum_step_hafnia_less_silica_eV": -0.681, "slab_gap_eV": 3.618, "highest_filled_state_shares": {"O": 0.93, "Si": 0.05, "Hf": 0.0, "Sn": 0.0, "Li": 0.01}, "lowest_empty_state_shares": {"O": 0.55, "Si": 0.0, "Hf": 0.2, "Sn": 0.25, "Li": 0.0}, "threshold_shift_V": -0.979, "largest_force_left_eV_per_angstrom": 0.095, "dopants": {"Li": {"effective_coordination_number": 3.04, "oxygen_bond_angstrom": 1.949, "share_of_its_oxygens_on_Si": 1.0, "share_of_its_oxygens_on_Hf": 0.14}, "Sn": {"effective_coordination_number": 5.14, "oxygen_bond_angstrom": 2.034, "share_of_its_oxygens_on_Si": 0.0, "share_of_its_oxygens_on_Hf": 1.0}}, "Si_O_Si_bridges": 42, "oxygens_on_one_Si": 12, "O_O_bonds": 0}, "structure_from_the_learned_potentials": {"cell_angstrom": [10.5, 10.5, 27.0], "elements": "O Si O O O O Si O O O Si O O O Si O O Si O Si O Si O O O Si O Si Si O Si Si O O O O Si O O O O O Si O O O O O Si Si Si Si O O O O O O O O Si O O Si Si Si O O Si O Si O O Hf O Hf Hf Hf Hf O Hf O Hf Hf O O Hf O Hf O Hf O Hf O O Hf O O O Hf O Hf O O O O O O O O O O Hf O O O O O O O O O O O Hf Hf Hf O Hf O O Hf O O O O Hf O Hf O Hf O O O O Sn Li Sn Li O O O O", "tags": "010100001001101001000101011101000010001111011110110101011011111010010011112211221221121212112222111112212221122121222111122212211112121112222121111111111", "positions_angstrom": [[2.121, 7.28, 5.025], [0.367, 10.324, 12.47], [10.264, 1.556, 7.76], [6.217, 5.887, 12.222], [2.691, 8.242, 7.514], [8.355, 8.876, 6.58], [4.831, 10.38, 5.909], [0.05, 10.174, 5.799], [7.734, 10.265, 9.972], [6.27, 8.581, 8.147], [0.687, 0.964, 6.536], [2.667, 2.812, 11.924], [1.409, 2.475, 9.651], [10.127, 7.461, 5.396], [1.524, 7.804, 11.269], [0.096, 8.623, 7.812], [5.405, 4.219, 6.175], [4.239, 5.46, 9.666], [1.073, 3.748, 7.365], [0.381, 2.865, 8.519], [3.674, 9.359, 5.33], [9.3, 3.791, 10.833], [3.021, 3.514, 5.502], [7.381, 7.618, 10.484], [0.8, 4.905, 5.041], [5.154, 4.666, 12.43], [5.819, 3.358, 13.106], [6.797, 8.954, 9.75], [0.868, 6.426, 5.609], [2.778, 5.264, 9.173], [1.425, 3.586, 5.79], [3.498, 0.993, 8.131], [4.831, 1.484, 5.435], [4.603, 10.494, 7.501], [6.769, 0.795, 12.186], [6.742, 6.724, 6.418], [9.913, 8.779, 6.35], [4.023, 2.496, 7.733], [3.352, 0.94, 9.745], [1.729, 6.321, 11.844], [8.411, 7.05, 12.893], [8.373, 5.134, 10.968], [6.857, 8.356, 6.661], [4.482, 6.971, 10.294], [0.512, 8.713, 12.128], [8.498, 2.358, 10.9], [4.671, 4.439, 10.874], [1.055, 6.288, 7.227], [5.275, 8.873, 14.106], [7.609, 6.411, 11.617], [1.317, 7.613, 8.117], [7.754, 7.408, 14.348], [0.813, 2.128, 5.386], [1.072, 5.119, 14.45], [2.126, 0.716, 7.279], [2.846, 8.736, 11.137], [1.393, 0.573, 11.47], [6.137, 9.443, 5.665], [9.353, 0.179, 12.048], [1.129, 7.437, 9.702], [4.391, 8.315, 11.152], [0.087, 3.976, 11.796], [4.98, 8.406, 12.598], [5.452, 5.758, 6.788], [8.082, 0.798, 11.274], [3.242, 7.932, 5.997], [4.287, 6.706, 6.181], [5.278, 9.34, 10.237], [4.372, 2.923, 6.19], [5.309, 5.519, 8.395], [2.275, 1.736, 10.795], [6.738, 6.215, 14.832], [4.288, 4.266, 18.38], [9.534, 8.502, 17.746], [2.552, 3.27, 19.954], [4.303, 4.684, 20.44], [4.51, 5.892, 15.679], [1.136, 5.497, 16.387], [4.302, 9.931, 20.453], [6.057, 5.796, 20.16], [6.196, 8.428, 17.955], [9.551, 3.266, 19.958], [0.802, 4.681, 20.44], [2.358, 8.355, 17.805], [4.299, 1.719, 18.11], [2.552, 0.544, 20.157], [0.949, 0.456, 15.964], [4.301, 8.557, 21.925], [6.157, 1.593, 13.902], [7.798, 3.308, 21.913], [4.262, 0.385, 16.544], [2.861, 6.735, 16.712], [9.553, 2.015, 21.542], [2.552, 8.518, 19.97], [4.299, 3.312, 21.911], [0.803, 9.929, 20.453], [7.87, 9.774, 18.334], [6.154, 9.836, 16.534], [6.913, 8.796, 14.214], [1.822, 4.564, 12.748], [8.723, 7.44, 15.669], [7.804, 4.682, 20.443], [0.802, 6.116, 21.971], [5.651, 1.836, 16.014], [4.303, 0.873, 21.97], [6.05, 3.271, 19.956], [6.05, 8.519, 19.97], [9.499, 4.823, 16.475], [7.711, 4.443, 18.339], [0.803, 0.871, 21.972], [0.805, 3.31, 21.911], [0.407, 2.043, 17.183], [2.553, 7.262, 21.549], [4.496, 7.814, 15.013], [7.808, 6.115, 21.973], [9.552, 0.538, 20.162], [6.054, 0.544, 20.159], [0.935, 4.383, 18.229], [3.927, 5.117, 13.463], [5.986, 4.447, 16.302], [0.786, 9.639, 18.328], [9.554, 5.794, 20.156], [9.551, 8.515, 19.968], [4.302, 6.117, 21.969], [7.619, 5.783, 16.681], [7.801, 9.929, 20.455], [6.053, 2.019, 21.54], [7.943, 7.236, 18.098], [2.678, 3.057, 17.74], [4.829, 10.448, 14.363], [7.878, 2.065, 17.666], [2.553, 2.02, 21.539], [4.242, 9.374, 18.206], [2.551, 5.796, 20.155], [0.554, 7.231, 17.421], [2.658, 1.623, 16.163], [5.913, 3.101, 17.756], [7.803, 0.87, 21.975], [9.554, 7.262, 21.549], [0.803, 8.557, 21.925], [6.054, 7.265, 21.551], [2.458, 9.622, 16.264], [7.798, 8.556, 21.927], [5.615, 6.744, 17.194], [2.861, 4.346, 16.24], [9.512, 3.321, 17.839], [1.136, 5.334, 9.807], [7.801, 0.49, 16.469], [4.393, 8.758, 8.583], [9.585, 10.044, 16.357], [0.684, 0.229, 14.015], [7.92, 1.332, 14.702], [9.833, 3.867, 9.26]]}, "structure_after_r2SCAN": {"cell_angstrom": [10.5, 10.5, 27.0], "elements": "O Si O O O O Si O O O Si O O O Si O O Si O Si O Si O O O Si O Si Si O Si Si O O O O Si O O O O O Si O O O O O Si Si Si Si O O O O O O O O Si O O Si Si Si O O Si O Si O O Hf O Hf Hf Hf Hf O Hf O Hf Hf O O Hf O Hf O Hf O Hf O O Hf O O O Hf O Hf O O O O O O O O O O Hf O O O O O O O O O O O Hf Hf Hf O Hf O O Hf O O O O Hf O Hf O Hf O O O O Sn Li Sn Li O O O O", "tags": "010100001001101001000101011101000010001111011110110101011011111010010011112211221221121212112222111112212221122121222111122212211112121112222121111111111", "positions_angstrom": [[2.121, 7.28, 5.025], [0.275, 10.145, 12.34], [10.264, 1.556, 7.76], [6.182, 5.632, 12.029], [2.691, 8.242, 7.514], [8.355, 8.876, 6.58], [4.831, 10.38, 5.909], [0.05, 10.174, 5.799], [7.725, 10.158, 9.863], [6.27, 8.581, 8.147], [0.687, 0.964, 6.536], [2.616, 2.564, 11.952], [1.415, 2.444, 9.64], [10.127, 7.461, 5.396], [1.55, 7.674, 11.301], [0.096, 8.623, 7.812], [5.405, 4.219, 6.175], [4.151, 5.386, 9.57], [1.073, 3.748, 7.365], [0.381, 2.865, 8.519], [3.674, 9.359, 5.33], [9.242, 3.668, 10.752], [3.021, 3.514, 5.502], [7.328, 7.498, 10.402], [0.8, 4.905, 5.041], [5.096, 4.45, 12.276], [5.739, 3.122, 12.908], [6.759, 8.87, 9.73], [0.868, 6.426, 5.609], [2.716, 5.203, 9.012], [1.425, 3.586, 5.79], [3.498, 0.993, 8.131], [4.831, 1.484, 5.435], [4.603, 10.494, 7.501], [6.677, 0.622, 12.006], [6.742, 6.724, 6.418], [9.913, 8.779, 6.35], [4.023, 2.496, 7.733], [3.332, 0.848, 9.732], [1.69, 6.138, 11.742], [8.398, 6.83, 12.743], [8.339, 5.012, 10.822], [6.857, 8.356, 6.661], [4.341, 6.89, 10.218], [0.418, 8.534, 12.042], [8.449, 2.232, 10.784], [4.496, 4.306, 10.758], [1.055, 6.288, 7.227], [5.363, 8.526, 14.024], [7.549, 6.252, 11.478], [1.317, 7.613, 8.117], [7.814, 7.051, 14.237], [0.813, 2.128, 5.386], [0.933, 4.874, 14.252], [2.126, 0.716, 7.279], [2.894, 8.581, 11.451], [1.274, 0.389, 11.302], [6.137, 9.443, 5.665], [9.264, 0.037, 11.964], [1.233, 7.463, 9.698], [4.417, 8.157, 11.176], [0.016, 3.794, 11.727], [5.263, 8.037, 12.496], [5.452, 5.758, 6.788], [8.027, 0.678, 11.163], [3.242, 7.932, 5.997], [4.287, 6.706, 6.181], [5.238, 9.23, 10.251], [4.372, 2.923, 6.19], [5.309, 5.519, 8.395], [2.208, 1.579, 10.754], [6.757, 5.87, 14.623], [4.162, 3.76, 18.077], [9.42, 7.942, 17.441], [2.43, 2.686, 19.671], [4.181, 4.1, 20.157], [4.406, 5.48, 15.453], [1.004, 5.014, 16.202], [4.18, 9.347, 20.171], [5.935, 5.212, 19.877], [6.063, 7.937, 17.683], [9.429, 2.682, 19.675], [0.68, 4.098, 20.157], [2.26, 7.849, 17.537], [4.177, 1.194, 17.888], [2.43, -0.04, 19.875], [0.841, -0.066, 15.833], [4.179, 7.973, 21.642], [6.004, 1.344, 13.738], [7.676, 2.725, 21.63], [4.113, -0.083, 16.309], [2.748, 6.26, 16.415], [9.431, 1.431, 21.259], [2.43, 7.934, 19.687], [4.177, 2.728, 21.628], [0.682, 9.346, 20.171], [7.789, 9.22, 18.038], [6.001, 9.486, 16.38], [7.007, 8.478, 14.272], [1.76, 4.355, 12.618], [8.837, 6.932, 15.5], [7.682, 4.098, 20.16], [0.68, 5.532, 21.688], [5.376, 1.483, 15.743], [4.181, 0.289, 21.687], [5.928, 2.688, 19.673], [5.928, 7.935, 19.687], [9.383, 4.261, 16.219], [7.573, 3.892, 18.056], [0.681, 0.288, 21.689], [0.683, 2.726, 21.628], [0.246, 1.48, 17.014], [2.431, 6.679, 21.266], [4.538, 7.478, 14.902], [7.686, 5.532, 21.691], [9.43, -0.045, 19.88], [5.933, -0.04, 19.877], [0.793, 3.82, 17.979], [3.904, 4.906, 13.35], [5.88, 3.999, 15.997], [0.673, 9.146, 17.989], [9.432, 5.21, 19.873], [9.429, 7.931, 19.686], [4.18, 5.533, 21.686], [7.524, 5.259, 16.441], [7.679, 9.345, 20.173], [5.931, 1.436, 21.258], [7.815, 6.719, 17.818], [2.544, 2.543, 17.49], [4.814, 10.07, 14.138], [7.728, 1.528, 17.384], [2.431, 1.436, 21.256], [4.12, 8.838, 17.959], [2.429, 5.212, 19.872], [0.487, 6.677, 17.323], [2.503, 1.135, 15.957], [5.768, 2.61, 17.462], [7.681, 0.287, 21.692], [9.432, 6.678, 21.266], [0.681, 7.973, 21.642], [5.932, 6.681, 21.268], [2.38, 9.115, 15.995], [7.676, 7.972, 21.644], [5.515, 6.218, 17.001], [2.666, 3.837, 15.99], [9.36, 2.767, 17.578], [1.11, 5.347, 9.74], [7.725, -0.041, 16.177], [4.367, 8.738, 8.583], [9.458, 9.503, 16.034], [0.609, -0.014, 13.878], [7.752, 1.018, 14.531], [9.807, 3.836, 9.209]]}, "run_times": ["melt and quench of 2 cells with the learned potential PET-MAD, 64 runs (153 atoms): 2,410 to 6,810 s each on 4 vCPUs (AMD EPYC, Intel Xeon).", "r²SCAN relaxation, 128 runs (153 atoms): 100 to 807 s each on 16 vCPUs (AMD EPYC, Intel Xeon).", "HSE06 single point, 4 runs (153 atoms): 536 to 932 s each on 16 vCPUs (AMD EPYC, Intel Xeon)."]}